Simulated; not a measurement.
{"series": "Loss of SiH3 from Y(SiH3)Z2 as a radical, in the gas", "what_changes": "the ligand Z, which stays", "about": "These values are gathered from the members' own records, and the series may have further members that aren't given here. A pair of members is compared in the methods that have both. The methods disagree on it if two put it in opposite orders, each by more than any stated margin, and it's otherwise too close to tell if one is within that margin. Signs are counted likewise. A percentage is null where the mean size is within the margin. Agreement between methods doesn't show that they're right.", "quantities": [{"quantity": "the reaction's enthalpy at 298 K, in kJ/mol", "methods_and_checks": ["Single points, in Gaussian bases, on PBE0-D3(BJ) structures, with shared vibrational and spin–orbit terms. CCSD(T) is in a triple-zeta basis, with MP2's correction to quadruple zeta. A member may never have been made. The check that follows covers only the members that are marked as within it. On 30 measured transition metals' bond enthalpies (nearly all to F, Cl or methyl, and none of them to Zr or Hf), ωB97M-V is off by a mean of 18 kJ/mol (4.8%), and passes the marks that were set beforehand."], "members": [{"member": "YCp2(SiH3) (Z = Cp)", "note": "The DFT code warned of YCp2 in CCSD(T) (large singles), so that method's value is less sure.", "ωB97M-V": 283.5, "PBE0-D3(BJ)": 269.4, "r²SCAN-D4": 256.7, "ωB97M(2)": 269.8, "CCSD(T)": 276.9}, {"member": "Y(SiH3)3 (Z = SiH3, silyl)", "ωB97M-V": 239.7, "PBE0-D3(BJ)": 229.0, "r²SCAN-D4": 219.4, "ωB97M(2)": 232.4, "CCSD(T)": 242.6}, {"member": "Y(SiH3)Cl2 (Z = Cl)", "ωB97M-V": 244.1, "PBE0-D3(BJ)": 232.0, "r²SCAN-D4": 222.4, "ωB97M(2)": 230.6, "CCSD(T)": 240.1}], "agreement": {"margin": 4.0, "all methods": {"on_each_member's_sign": {"agree": 3, "disagree": 0}, "on_each_pair's_order": {"agree": 2, "disagree": 0, "too_close_to_tell": 1}}, "PBE0-D3(BJ) against ωB97M-V": {"on_each_member's_sign": {"agree": 3, "disagree": 0}, "on_each_pair's_order": {"agree": 2, "disagree": 0, "too_close_to_tell": 1}, "mean_difference": -12.3, "mean_absolute_difference_as_percent_of_the_mean_size": 4.8, "mean_absolute_difference_in_changes_between_members_as_percent_of_their_mean_size": 7.8}, "r²SCAN-D4 against ωB97M-V": {"on_each_member's_sign": {"agree": 3, "disagree": 0}, "on_each_pair's_order": {"agree": 2, "disagree": 0, "too_close_to_tell": 1}, "mean_difference": -22.9, "mean_absolute_difference_as_percent_of_the_mean_size": 9.0, "mean_absolute_difference_in_changes_between_members_as_percent_of_their_mean_size": 14.8}, "ωB97M(2) against ωB97M-V": {"on_each_member's_sign": {"agree": 3, "disagree": 0}, "on_each_pair's_order": {"agree": 2, "disagree": 0, "too_close_to_tell": 1}, "mean_difference": -11.5, "mean_absolute_difference_as_percent_of_the_mean_size": 4.5, "mean_absolute_difference_in_changes_between_members_as_percent_of_their_mean_size": 14.6}, "CCSD(T) against ωB97M-V": {"on_each_member's_sign": {"agree": 3, "disagree": 0}, "on_each_pair's_order": {"agree": 2, "disagree": 0, "too_close_to_tell": 1}, "mean_difference": -2.57, "mean_absolute_difference_as_percent_of_the_mean_size": 1.8, "mean_absolute_difference_in_changes_between_members_as_percent_of_their_mean_size": 21.7}}}, {"quantity": "the length of the bond that breaks, in Å", "methods_and_checks": ["Relaxed in PBE0-D3(BJ), in the DFT code. On 33 measured gas-phase bond lengths, PBE0-D3(BJ) is off by a mean of 0.009 Å (0.5%), and passes the marks that were set beforehand."], "members": [{"member": "YCp2(SiH3) (Z = Cp)", "PBE0-D3(BJ)": 2.911}, {"member": "Y(SiH3)3 (Z = SiH3, silyl)", "PBE0-D3(BJ)": 2.883}, {"member": "Y(SiH3)Cl2 (Z = Cl)", "PBE0-D3(BJ)": 2.892}]}]}